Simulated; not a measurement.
{"formula": "Ag2HgSnTeS3", "space_group": "Cm", "property": "band gap", "method": {"name": "HSE06, without phonons or spin–orbit coupling, but for the values that name the coupling", "program": "dft", "known_error": "In our tests on 80 compounds of Cu or Ag, HSE06 missed the measured gap by 0.35 eV on average, and was usually too narrow."}, "notes": ["The change that spin–orbit coupling makes to the gap is from HSE06 made self-consistent with it.", "The remaining notes are on the crystal's structure and ground state.", "The ground state's two gaps alone don't show whether spin–orbit coupling has inverted the bands."], "values": {"band_gap_eV": 0.66, "gap_type": "direct", "valence_top_at": "Γ", "conduction_bottom_at": "Γ", "least_direct_gap_eV": 0.66, "band_gap_with_spin_orbit_eV": 0.65, "least_direct_gap_with_spin_orbit_eV": 0.65}, "structure": {"cell": {"a": 8.442, "b": 8.134, "c": 7.342, "beta": 124.2}, "sites": [["Ag", "4b", 0, 0.2044, 0], ["Hg", "2a", 0.4563, 0, 0.4686], ["Sn", "2a", 0.9549, 0, 0.4647], ["Te", "2a", 0.3464, 0, 0.7571], ["S", "2a", 0.8304, 0, 0.6904], ["S", "4b", 0.3539, 0.2621, 0.2219]], "relaxed_in": "r²SCAN+rVV10", "starting_structure": "a calculated one from the Open Quantum Materials Database"}, "ground_state": {"method": "r²SCAN+rVV10", "program": "dft", "energy_above_hull_meV_per_atom": 49, "band_gap_eV": 0.11, "band_gap_with_spin_orbit_eV": 0.1, "magnetic_order": "none"}, "run_times": {"this_property": ["HSE06 single point with band energies, 4 runs (8 atoms): from 59 s (45 k-points, bands at 2 k-points) to 1.9 min (75 k-points, bands at 5 k-points) on 16 vCPUs (AMD EPYC), summing to 5.4 min.", "HSE06 single point, 2 runs (8 atoms): 52 s (45 k-points) and 66 s (75 k-points) on 16 vCPUs (AMD EPYC).", "HSE06+SOC single point with band energies, 2 runs (8 atoms, 45 k-points): 5.7 min (bands at 1 k-point) and 7.9 min (bands at 5 k-points) on 16 vCPUs (AMD EPYC).", "Together these used 5.6 vCPU-hours."]}}